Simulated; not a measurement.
{"formula": "CsCl5", "space_group": "C2/m", "property": "effective masses", "method": {"name": "r²SCAN+rVV10 without spin–orbit coupling or phonons, as the bare bands' conductivity masses, averaged over each edge's carriers at 300 K", "program": "The DFT code and BoltzTraP2 26.3.1", "known_error": "In our tests against HSE06 with spin–orbit coupling, r²SCAN's mean masses were 8% off for the electrons of 12 semiconductors and 13% off for the holes of nine, which were mostly too light."}, "notes": ["A carrier's mass is the harmonic mean over directions.", "The distance to the next band is the least at one k-point, among the states within 0.1 eV of the edge.", "Coordinates of k are in the reciprocal axes of the conventional cell.", "The remaining notes are on the crystal's structure and ground state.", "DFT overbinds the Cl₃⁻ ion. In our test of the free ion, Cl⁻ and Cl₂ bind by 1.07 eV in CCSD(T), but by 1.50 in r²SCAN and 1.29 in HSE06. So a crystal that holds it can seem more stable than it is, by about that difference for each ion. In our tests on three salts of Br₃⁻ and I₃⁻, which are measured from the solid halogens, r²SCAN and HSE06 differed by under 0.1 eV, against 0.6 to 0.7 for those of F₃⁻.", "The gap of a halide in r²SCAN+rVV10 is typically 25 to 35% too narrow, by our tests."], "structure": {"cell": {"a": 9.228, "b": 6.572, "c": 7.313, "beta": 125.8}, "sites": [["Cs", "2a", 0, 0, 0], ["Cl", "2c", 0, 0, 0.5], ["Cl", "4i", 0.2833, 0, 0.8272], ["Cl", "4i", 0.4417, 0, 0.5841]], "relaxed_in": "r²SCAN+rVV10", "starting_structure": "a calculated one from the Alexandria database"}, "values": {"electron_mass_mₑ": 0.63, "electron_masses_by_direction_mₑ": {"at 16° from the normal to the bc plane": 0.22, "at 16° from c": 11, "along b": 14}, "electron_density_of_states_mass_mₑ": 3.6, "effective_density_of_conduction_states_at_300_K_per_cm3": 1.7e+20, "conduction_bottom_at": "zone-boundary point k = (0, 0, 0.5)", "distance_to_the_next_conduction_band_eV": 0.44, "hole_mass_mₑ": 2.1, "hole_masses_by_direction_mₑ": {"along [10−1]": 1.3, "at 17° from [101]": 1.9, "along b": 7.1}, "hole_density_of_states_mass_mₑ": 3.9, "effective_density_of_valence_states_at_300_K_per_cm3": 2e+20, "valence_top_at": "zone-boundary point k = (0.5, 0.5, −0.5)", "distance_to_the_next_valence_band_eV": 0.01}, "ground_state": {"method": "r²SCAN+rVV10", "program": "dft", "energy_above_hull_meV_per_atom": 0, "magnetic_order": "none"}, "notes_on_the_results": {"notes": ["The remaining notes are on the crystal's structure and ground state.", "The crystal's relaxation began in space group Cm with 6 atoms in the primitive cell, and ended within 0.03 Å of the higher symmetry of space group C2/m."]}, "run_times": {"this_property": ["r²SCAN+rVV10 single point with band energies (6 atoms, 48 k-points, bands at 94 k-points): 15 s on 4 vCPUs (Intel Xeon).", "r²SCAN+rVV10 single point with band energies, 4 runs (6 atoms, 48 k-points): from 5 s (bands at 257 k-points) to 8 s (bands at 320 k-points) on 16 vCPUs (AMD EPYC), summing to 25 s.", "BoltzTraP2, band interpolation and Boltzmann transport (6 atoms, 5 bands, 603 irreducible k-points): 11 s on 4 vCPUs (AMD EPYC).", "Together these used 8.4 vCPU-minutes."]}}